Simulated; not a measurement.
{"formula": "Ca3Al2O6", "space_group": "I4/mmm", "property": "point defect", "of": {"defect": "Fe on Al's site"}, "method": {"name": "r²SCAN supercell at one k-point, searched from several starting structures in PBEsol, relaxed in VASP, given its energies by single points in our DFT code, corrected for its size, and set against HSE06's band edges", "program": "VASP 6.6.1 for the supercells' structures, with our DFT code for their energies, our DFT code for the band edges and the permittivity, and pydefect 0.10.1 for the correction", "known_error": "Twenty-nine levels of Ti to Cu, nearly all in tetrahedral semiconductors, were 0.2 eV from measured ones on average, but both in gaps of over 3.5 eV were 0.8 too high; formation energies were 0.5 eV off for Schottky and Frenkel pairs, nearly all in halides, and a like calculation of neutral oxygen vacancies was 0.8 eV off. All those tests but the oxygen vacancies' had VASP's energies for the supercells, and not our DFT code's. The cells weren't relaxed again in our DFT code, which would usually change the energies only slightly. A capture's relaxation and emission peak are more sensitive to that."}, "notes": ["Charges from +1 to −3 were calculated, in a supercell of 99 atoms whose images lie 11.0 Å apart. There, at one mean-value k-point, away from Γ, VASP relaxed 27 defect structures with PBEsol, and then, with r²SCAN, the best at each charge that the defect held. A relaxation stops, often at its first step in the second functional, once it is predicted to gain under 4 meV more in the first or 8 meV in the second, and that gain is counted. One that runs out of steps may have up to 50 meV left. The size correction (after Kumagai and Oba) uses a static permittivity of 12.1 to 17.3 by axis.", "The remaining notes are on the crystal's structure and ground state.", "The gap in r²SCAN is typically 20 to 30% too narrow, by our tests."], "caution": "Some of these results are doubtful; see the notes after them.", "values": {"host_band_gap_eV": 4.21, "stable_charges": [1, 0, -1, -2], "transition_levels": [{"charges": "+1/0", "above_valence_band_eV": 1.11, "below_conduction_band_eV": 3.1}, {"charges": "0/-1", "above_valence_band_eV": 2.86, "below_conduction_band_eV": 1.35}, {"charges": "-1/-2", "above_valence_band_eV": 3.82, "below_conduction_band_eV": 0.39}], "formation_energy_with_fermi_level_at_valence_band_top_eV": {"+1": -0.94, "0": 0.17, "-1": 3.03, "-2": 6.85, "-3": 11.1}, "formation_energy_with_fermi_level_in_mid_gap_eV": 0.17, "growth_for_these_energies": {"favours_the_defect": "most", "chemical_potentials_from_elements_at_0_K_eV": {"Fe": -2.81, "Al": -6.8}, "in_equilibrium_with": ["the phases into which the crystal would decompose, in its place", "solid Ca₂Al₂O₅ from the Materials Project", "solid Ca₂Fe₂O₅ from the Materials Project"]}, "unpaired_electrons": {"+1": 4, "0": 5, "-1": 4, "-2": 3}, "capture_of_a_carrier": {"charge_before": -1, "captures": "hole", "zero_phonon_line_eV": 2.86, "relaxation_energy_eV": 1.25, "mean_phonon_energy_meV": 62, "huang_rhys_factor": 20.2, "classical_barrier_to_nonradiative_capture_eV": 0.51, "emission_peak_if_radiative_eV": 1.61, "emission_width_at_300_K_eV": 0.72}}, "structure": {"cell": {"a": 3.655, "c": 18.892}, "sites": [["Ca", "2a", 0, 0, 0], ["Ca", "4e", 0, 0, 0.1829], ["Al", "4e", 0, 0, 0.3975], ["O", "4e", 0, 0, 0.3031], ["O", "8g", 0, 0.5, 0.0832]], "relaxed_in": "r²SCAN", "starting_structure": "a calculated one from the Open Quantum Materials Database"}, "ground_state": {"method": "r²SCAN", "program": "our DFT code", "energy_above_hull_meV_per_atom": 42, "magnetic_order": "none"}, "notes_on_the_results": {"notes": ["Aligned by the mean electrostatic potential, HSE06's valence-band top lies 0.82 eV below r²SCAN's, and its conduction-band bottom 0.18 eV above r²SCAN's, whose gap is 3.21 eV with the supercell's settings. Unless it is said below, a deep level stays put while those edges move, so its depth changes by that edge's shift.", "The formation energies and levels are from single points in our DFT code with r²SCAN, at the same k-point, on the structures that VASP relaxed: the perfect cell's and the defect's at charges of +1, 0, −1, −2 and −3. The elements' energies are our DFT code's too, as the chemical potentials are. The structures, the spins, the orbitals that decide which states count and the relaxation that follows a capture are VASP's. So are r²SCAN's own gap and band edges above.", "At a charge of −1, with four unpaired electrons and 88% of the atoms' spin on one Fe, it has 5 O at 1.94 to 2.12 Å, where Al had 5 O at 1.78 to 1.86 Å, and lies 0.3 Å off the site. At a charge of −2, with three unpaired electrons and 88% of the atoms' spin on one Fe, it has 5 O at 1.99 to 2.25 Å, where Al had 5 O at 1.78 to 1.86 Å, and lies 0.4 Å off the site. At a charge of 0, with five unpaired electrons and 83% of the atoms' spin on one Fe, it has 5 O at 1.86 to 1.95 Å, where Al had 5 O at 1.78 to 1.86 Å. At a charge of +1, with four unpaired electrons and 82% of the atoms' spin on one Fe, it has 5 O at 1.83 to 1.88 Å, where Al had 5 O at 1.78 to 1.86 Å.", "These energies put the crystal 42 meV per atom above its competing phases of other formulas, so it is taken as level with them, which narrows the chemical potentials' range or fixes them.", "At a charge of −1 the defect can capture a hole from the valence-band top, which frees 2.86 eV. The atoms then move, by 2.4 amu^½ Å in mass-weighted distance, and give 1.25 eV to phonons, so the emission peaks at 1.61 eV. Of that relaxation, 0.43 eV is the correction for the cell's size, mostly for the ions' polarisation beyond it. The motion and its forces are only those within the cell. By the forces that set off that motion, the phonons' mean energy is 62 meV, and so the Huang–Rhys factor is 20. That makes the band 0.66 eV wide at half its height in the cold, and 0.72 eV at 300 K. The two states' parabolas cross 0.51 eV up, which is the classical barrier to capture without light. Any error in HSE06's gap passes into these energies. Stiff modes rule the phonons' mean energy, so the Huang–Rhys factor is a lower bound. This isn't the light of a transition within Fe's own d or f shells, which wasn't calculated. In our tests in GaN, this method's emission peaks were 0.15 to 0.9 eV too low.", "At a charge of +1 and 0 at least one starting structure didn't settle, or rearranged the whole cell, and is left out. Where Fe has a partly filled d or f shell, its levels are less sure, since r²SCAN misplaces such a shell.", "O₂ is taken as no richer than at 1000 K and 1 bar, and all else is at 0 K. With the Fermi level less than 0.94 eV above the valence-band top, or less than 1.18 eV below the conduction-band bottom, its energy is below zero, so it would form until it had pushed the Fermi level back.", "Only the nearest neighbours are listed, so longer bonds may be left out. HSE06 often makes so wide a gap too narrow, by a few tenths of an eV or, in the widest, by over 2 eV, so levels may lie further from one edge or both than is given, and one just inside the true gap may be missed. The edges' error also passes into the formation energies of charged states, and of those with a shallow or localised carrier."]}, "run_times": {"this_property": ["Our DFT code, r²SCAN single point, 7 runs: from 6 s (11 atoms, 100 k-points) to 2.0 min (99 atoms, 1 k-point, spin-polarised, charged cell) on 4 vCPUs (Intel Xeon), summing to 7.7 min.", "Our DFT code, HSE06 single point with band energies (11 atoms, 49 k-points, bands at 1 k-point): 10 s on 16 vCPUs (AMD EPYC).", "Our DFT code, r²SCAN single point with band energies (11 atoms, 144 k-points, bands at 4 k-points): 5 s on 4 vCPUs (Intel Xeon 6975P-C).", "Our DFT code, r²SCAN DFPT Γ-point phonons, permittivity and Born charges with their ground state (11 atoms, 100 k-points, further k-points of its own for the field's response): 15 s on 16 vCPUs (AMD EPYC).", "pydefect, finite-size charge corrections, 29 runs: 2 to 4 s each on 4 vCPUs, summing to 69 s.", "Its runs, timed or not, include those on the perfect crystal, and any on an element, but not those behind its hull of competing phases."]}}